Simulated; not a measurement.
{"formula": "TiTeSe4", "space_group": "C2/m", "property": "effective masses", "method": {"name": "r²SCAN+rVV10 without spin–orbit coupling or phonons, as the bare bands' conductivity masses, averaged over each edge's carriers at 300 K", "program": "The DFT code and BoltzTraP2 26.3.1", "known_error": "Our tests don't cover masses that fail their checks, or that are from a gap under 0.1 eV."}, "caution": "Some of these results are doubtful; see the notes after them.", "values": {"electron_mass_mₑ": null, "hole_mass_mₑ": null}, "structure": {"cell": {"a": 13.741, "b": 3.735, "c": 6.673, "beta": 118.04}, "sites": [["Ti", "2a", 0, 0, 0], ["Te", "2d", 0, 0.5, 0.5], ["Se", "4i", 0.1296, 0, 0.8192], ["Se", "4i", 0.3775, 0, 0.7283]], "relaxed_in": "r²SCAN+rVV10", "starting_structure": "a calculated one from the Alexandria database"}, "ground_state": {"method": "r²SCAN+rVV10", "program": "dft", "energy_above_hull_meV_per_atom": 28, "magnetic_order": "none"}, "notes_on_the_results": {"notes": ["Carrier masses, by BoltzTraP2 on the DFT code's bands in r²SCAN+rVV10 without spin–orbit coupling, whose gap is 0.08 eV. They are averaged over the carriers in all of a band edge's valleys at 300 K, with one relaxation time. Below, k is in the reciprocal axes of the conventional cell. The figures in these notes are only a guide, and aren't given as values.", "Electrons, whose edge lies at Γ: 0.47 mₑ along b, 0.75 at 4° from c and 5.32 at 4° from the normal to the bc plane, with a harmonic mean of 0.82. Within the layers the mass runs from 0.47 mₑ along b to 0.75 along c, with a harmonic mean of 0.58. Their density-of-states mass, with all bands and valleys, is 2.94 mₑ. At the edge's own wavevector, the next band lies 0.73 eV higher. Among the states within 0.1 eV of the edge, that vertical distance falls to about 0.01 eV.", "Holes, whose edge lies at the zone-boundary point k = (0, 0, 0.5): 0.067 mₑ at 3° from c, 0.11 along b and 0.59 at 3° from the normal to the bc plane, with a harmonic mean of 0.12. Within the layers the mass runs from 0.067 mₑ along c to 0.11 along b, with a harmonic mean of 0.083. Their density-of-states mass, with all bands and valleys, is 0.14 mₑ. At the edge's own wavevector, the next band lies 1.06 eV lower. Among the states within 0.1 eV of the edge, that vertical distance falls to about 0.96 eV.", "With a gap under 0.1 eV the masses are unsure, since a slight error in the levels could close it, or change a light mass greatly.", "The remaining notes are on the crystal's structure and ground state.", "In r²SCAN+rVV10, a gap as narrow as this crystal's is often half the real one, or less.", "Spin–orbit coupling takes the ground state's density of states at the Fermi level from 0.00 to 0.05 per eV per atom."]}, "run_times": {"this_property": ["r²SCAN+rVV10 single point with band energies (6 atoms, 144 k-points, bands at 112 k-points): 17 s on 4 vCPUs (AMD EPYC).", "r²SCAN+rVV10 single point with band energies, 4 runs (6 atoms, 144 k-points): from 8 s (bands at 262 k-points) to 10 s (bands at 320 k-points) on 16 vCPUs (AMD EPYC), summing to 37 s.", "BoltzTraP2, band interpolation and Boltzmann transport (6 atoms, 4 bands, 629 irreducible k-points): 12 s on 4 vCPUs (AMD EPYC).", "Together these used 12 vCPU-minutes."]}}